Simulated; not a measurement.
{"material": "amorphous SiO₂ on Si", "family": "amorphous oxides melted in DFT on cubic channels", "design": {"channel": "Si", "host": "Si", "guest": null, "share": 0.3, "nitrogen": 0}, "what": "one periodic stack of amorphous SiO₂ and Si(001), with two interfaces", "formula": "O102Si131", "method": "A stack is periodic, with two abrupt interfaces on Si(001), and has no native oxide, interlayer, hydrogen or fixed charge. The insulator has just enough extra anions to take the electrons of the faces' cut bonds. The insulator was first melted and quenched between the faces by the learned potential PET-MAD. It was melted again by Langevin dynamics in r²SCAN (420 eV, Γ point, steps of 3 fs, every mass set to 25 u), for 3.6 ps at 4500 K, and cooled over 8.1 ps. The channel was held as the potential had left it, and its outer three planes were freed below 1100 K. Then r²SCAN relaxed it for up to about eight steps at one k-point, with the channel's inner planes held, and lined up the two sides by the potentials at their atoms. The insulator's edges are medians over 6 cells of the glass alone, which PET-MAD quenched and r²SCAN relaxed. They are from PBE0 with 1/ε∞ of exact exchange, in one snapshot of PET-MAD's zero-point and 300 K vibrations. The channel's edges are HSE06's at r²SCAN's lattice, with the valence edge raised as spin–orbit coupling raises r²SCAN's. The code is our DFT code, but for the channel's lattice and spin–orbit shift and the glass's ε∞, which are VASP's.", "check_against_measurements": {"summary": "This method failed its check, on eight pairs whose measured values were already known, all by internal photoemission in one group. The insulator's conduction edge over the channel's valence edge was 0.46 eV off about its mean miss (root mean square), where 0.35 was asked. The same stacks gave about 0.6 without the DFT melt, and one value for every pair would give 0.22. The edge lay 0.4 eV too low on silicon, on average, with ZrO₂'s 0.9 eV too low, and 0.4 eV too high on Ge and GaAs. Barriers for holes weren't scored. The channel's gap, which the barrier for electrons subtracts, is unchecked, as are the density, the permittivity and the bonds.", "properties": {}}, "caveats": ["The channel's faces keep much of the shape that the potential gave them. In trials, about three quarters of silicon's bonds to the insulator outlasted the DFT melt, and a third of Ge's and GaAs's. A silica-rich glass may melt only in part, as half or more of a silica layer's bonds outlasted it too.", "A stack has a gap if r²SCAN gives it over 0.3 eV at its one k-point. The others are averaged in, and the mean is unsound if they are the majority.", "By our own rule, a cell is partly crystallised if its cations' strongest Bragg peak is over half a perfect crystal's. Glassy ones have 0.15 to 0.4 of it, and some lie between.", "The hybrid's gaps of these glasses can miss those of real films by about 2 eV either way. Silica's is 9.9 eV against a measured 8.9 (Afanas'ev and Stesmans, 2000)."], "against_photoemission": "In this design's mean, the insulator's conduction edge over the channel's valence edge is 0.21 eV above the median of 3 series of measurements (whose values span 0.2 eV), and the barrier for holes is 0.72 eV above the median of 5 series of measurements (whose values span 0.5 eV). Without the DFT melt, the insulator's conduction edge over the channel's valence edge is within 0.1 eV of the median of 3 series of measurements (whose values span 0.2 eV), and the barrier for holes is 0.92 eV above the median of 5 series of measurements (whose values span 0.5 eV).", "this_stack": {"electron_barrier_ev": 3.382, "hole_barrier_ev": 5.33, "r2scan_gap_at_one_k_point_ev": 0.043}, "mean_of_all_stacks": {"electron_barrier_ev": 3.492, "hole_barrier_ev": 5.221, "percent_with_a_gap": 75.0}, "partly_crystallised": false, "strongest_bragg_peak_of_the_cations": 0.206, "mean_atom_of_the_channel_faces": {"bonds_to_insulator_anions": 2.0, "bonds_to_insulator_cations": 0.062, "bonds_along_the_face": 0.0, "share_with_under_four_bonds": 0.125}, "largest_force_left_ev_angstrom": 0.108, "without_the_dft_melt": {"electron_barrier_ev": 3.332, "hole_barrier_ev": 5.381}, "share_of_face_bonds_that_outlasted_the_dft_melt": 0.91, "share_of_insulator_bonds_that_outlasted_it": 0.62, "oxygen_oxygen_bonds": 0, "structure_from_learned_potential": {"lattice_angstrom": [[10.88, 0.0, 0.0], [0.0, 10.88, 0.0], [0.0, 0.0, 32.32]], "sites_fractional": [["Si", 0.0125, 0.9896, 0.41], ["Si", 0.1669, 0.2099, 0.441], ["Si", 0.0174, 0.5222, 0.4249], ["Si", 0.2338, 0.7145, 0.4171], ["Si", 0.4913, 0.0385, 0.4275], ["Si", 0.7524, 0.2509, 0.4068], ["Si", 0.4869, 0.5049, 0.4166], ["Si", 0.7942, 0.8059, 0.4312], ["Si", 0.1256, 0.3634, 0.3856], ["Si", 0.3568, 0.1278, 0.3786], ["Si", 0.137, 0.8619, 0.3739], ["Si", 0.3713, 0.6209, 0.372], ["Si", 0.6203, 0.385, 0.3751], ["Si", 0.8793, 0.1166, 0.3725], ["Si", 0.6291, 0.8953, 0.3885], ["Si", 0.8713, 0.6351, 0.3858], ["Si", 0.0032, 0.256, 0.3367], ["Si", 0.2531, 0.9987, 0.3349], ["Si", 0.996, 0.7443, 0.3369], ["Si", 0.2429, 0.4884, 0.3365], ["Si", 0.4935, 0.2461, 0.3374], ["Si", 0.744, 0.9948, 0.3359], ["Si", 0.5065, 0.7602, 0.3398], ["Si", 0.7562, 0.5088, 0.338], ["Si", 0.125, 0.125, 0.2945], ["Si", 0.375, 0.375, 0.2945], ["Si", 0.125, 0.625, 0.2945], ["Si", 0.375, 0.875, 0.2945], ["Si", 0.625, 0.125, 0.2945], ["Si", 0.875, 0.375, 0.2945], ["Si", 0.625, 0.625, 0.2945], ["Si", 0.875, 0.875, 0.2945], ["Si", 0.0, 0.0, 0.2525], ["Si", 0.25, 0.25, 0.2525], ["Si", 0.0, 0.5, 0.2525], ["Si", 0.25, 0.75, 0.2525], ["Si", 0.5, 0.0, 0.2525], ["Si", 0.75, 0.25, 0.2525], ["Si", 0.5, 0.5, 0.2525], ["Si", 0.75, 0.75, 0.2525], ["Si", 0.125, 0.375, 0.2104], ["Si", 0.375, 0.125, 0.2104], ["Si", 0.125, 0.875, 0.2104], ["Si", 0.375, 0.625, 0.2104], ["Si", 0.625, 0.375, 0.2104], ["Si", 0.875, 0.125, 0.2104], ["Si", 0.625, 0.875, 0.2104], ["Si", 0.875, 0.625, 0.2104], ["Si", 0.0, 0.25, 0.1683], ["Si", 0.25, 0.0, 0.1683], ["Si", 0.0, 0.75, 0.1683], ["Si", 0.25, 0.5, 0.1683], ["Si", 0.5, 0.25, 0.1683], ["Si", 0.75, 0.0, 0.1683], ["Si", 0.5, 0.75, 0.1683], ["Si", 0.75, 0.5, 0.1683], ["Si", 0.125, 0.125, 0.1262], ["Si", 0.375, 0.375, 0.1262], ["Si", 0.125, 0.625, 0.1262], ["Si", 0.375, 0.875, 0.1262], ["Si", 0.625, 0.125, 0.1262], ["Si", 0.875, 0.375, 0.1262], ["Si", 0.625, 0.625, 0.1262], ["Si", 0.875, 0.875, 0.1262], ["Si", 0.0046, 0.9985, 0.0842], ["Si", 0.2589, 0.2428, 0.0853], ["Si", 0.0102, 0.4921, 0.0838], ["Si", 0.2508, 0.7528, 0.0837], ["Si", 0.5029, 0.9969, 0.0823], ["Si", 0.75, 0.2497, 0.0837], ["Si", 0.4893, 0.5075, 0.0837], ["Si", 0.7522, 0.7475, 0.0831], ["Si", 0.1441, 0.3689, 0.0425], ["Si", 0.3695, 0.1143, 0.0409], ["Si", 0.1346, 0.8792, 0.0406], ["Si", 0.3674, 0.6334, 0.0379], ["Si", 0.605, 0.3677, 0.0452], ["Si", 0.8845, 0.1288, 0.0426], ["Si", 0.6322, 0.875, 0.0389], ["Si", 0.8868, 0.6192, 0.0426], ["Si", 0.0335, 0.2306, 0.0017], ["Si", 0.2243, 0.0133, 0.9842], ["Si", 0.9898, 0.7649, 0.0003], ["Si", 0.2467, 0.4994, 0.9935], ["Si", 0.4969, 0.2351, 0.9978], ["Si", 0.7903, 0.9813, 0.0012], ["Si", 0.5139, 0.7415, 0.9962], ["Si", 0.7498, 0.4836, 0.0131], ["O", 0.6776, 0.2027, 0.9025], ["O", 0.3333, 0.3852, 0.5708], ["O", 0.665, 0.1472, 0.7487], ["O", 0.4716, 0.7657, 0.5164], ["O", 0.5788, 0.4955, 0.6363], ["O", 0.0109, 0.9608, 0.6171], ["Si", 0.1523, 0.0796, 0.7103], ["Si", 0.3064, 0.9504, 0.7603], ["Si", 0.8784, 0.1219, 0.8055], ["O", 0.3654, 0.4927, 0.9624], ["O", 0.3141, 0.7066, 0.6776], ["O", 0.3958, 0.3454, 0.6483], ["O", 0.2275, 0.8502, 0.6228], ["Si", 0.7631, 0.0514, 0.7279], ["O", 0.9523, 0.4839, 0.911], ["O", 0.1377, 0.4903, 0.9585], ["O", 0.8274, 0.3167, 0.443], ["Si", 0.4243, 0.4065, 0.9267], ["O", 0.8561, 0.4675, 0.8396], ["Si", 0.9737, 0.0968, 0.6025], ["O", 0.4523, 0.7157, 0.7514], ["O", 0.2824, 0.5682, 0.7743], ["Si", 0.9592, 0.7082, 0.8137], ["O", 0.851, 0.0156, 0.5093], ["O", 0.0227, 0.7296, 0.9521], ["Si", 0.656, 0.1924, 0.8527], ["O", 0.7757, 0.7944, 0.6477], ["O", 0.7488, 0.4694, 0.7679], ["Si", 0.4919, 0.9138, 0.5162], ["O", 0.4511, 0.5354, 0.7008], ["O", 0.831, 0.1107, 0.5843], ["O", 0.5182, 0.1477, 0.8444], ["O", 0.5466, 0.763, 0.6771], ["O", 0.8812, 0.8649, 0.9962], ["O", 0.1962, 0.7498, 0.8939], ["O", 0.6697, 0.324, 0.8296], ["Si", 0.6894, 0.7911, 0.6889], ["O", 0.9059, 0.353, 0.6969], ["Si", 0.5473, 0.5916, 0.5991], ["O", 0.1625, 0.9185, 0.9511], ["O", 0.9665, 0.4774, 0.4713], ["O", 0.8247, 0.1202, 0.6884], ["Si", 0.8715, 0.5578, 0.8785], ["O", 0.3481, 0.5516, 0.5095], ["Si", 0.9987, 0.466, 0.7068], ["O", 0.5355, 0.5114, 0.5571], ["Si", 0.4258, 0.2748, 0.4644], ["O", 0.7076, 0.9208, 0.7132], ["O", 0.3553, 0.7294, 0.8316], ["O", 0.1312, 0.3185, 0.8952], ["Si", 0.545, 0.2163, 0.7303], ["O", 0.4101, 0.9829, 0.5511], ["O", 0.459, 0.9614, 0.4695], ["O", 0.4046, 0.3885, 0.4328], ["O", 0.914, 0.8977, 0.4323], ["O", 0.1774, 0.6249, 0.6101], ["Si", 0.3933, 0.0409, 0.6798], ["O", 0.2674, 0.1221, 0.6818], ["O", 0.0321, 0.1243, 0.5562], ["Si", 0.6626, 0.1026, 0.9389], ["Si", 0.374, 0.2804, 0.6036], ["O", 0.9404, 0.6789, 0.8625], ["Si", 0.1519, 0.504, 0.7838], ["O", 0.3495, 0.0403, 0.9559], ["O", 0.0601, 0.262, 0.472], ["O", 0.2922, 0.2098, 0.4691], ["Si", 0.0525, 0.9461, 0.8433], ["O", 0.1342, 0.1323, 0.9844], ["O", 0.4436, 0.2804, 0.9526], ["Si", 0.0421, 0.6256, 0.6326], ["Si", 0.4059, 0.0694, 0.5916], ["O", 0.037, 0.7511, 0.6595], ["Si", 0.9385, 0.2144, 0.6839], ["Si", 0.2353, 0.3304, 0.8585], ["Si", 0.0932, 0.8239, 0.9211], ["O", 0.7435, 0.6051, 0.8989], ["O", 0.0614, 0.6146, 0.7966], ["O", 0.3776, 0.938, 0.7158], ["Si", 0.4092, 0.1511, 0.8105], ["O", 0.9162, 0.636, 0.6046], ["O", 0.0481, 0.1804, 0.7155], ["Si", 0.4199, 0.4458, 0.5358], ["O", 0.5039, 0.128, 0.693], ["Si", 0.6577, 0.553, 0.9351], ["Si", 0.0554, 0.3971, 0.9301], ["Si", 0.5011, 0.426, 0.6724], ["Si", 0.2896, 0.7117, 0.6278], ["O", 0.5683, 0.9971, 0.9249], ["Si", 0.7993, 0.7325, 0.602], ["O", 0.1238, 0.6244, 0.4337], ["O", 0.9984, 0.8491, 0.8102], ["O", 0.2481, 0.8169, 0.7689], ["O", 0.0101, 0.9075, 0.89], ["O", 0.531, 0.177, 0.4479], ["Si", 0.7989, 0.6017, 0.7507], ["O", 0.7108, 0.6757, 0.7201], ["O", 0.786, 0.033, 0.9533], ["O", 0.1726, 0.4134, 0.8228], ["O", 0.5518, 0.4722, 0.9141], ["O", 0.1044, 0.9527, 0.6904], ["O", 0.1143, 0.069, 0.436], ["O", 0.6332, 0.9391, 0.528], ["O", 0.1019, 0.4361, 0.7422], ["O", 0.9948, 0.1995, 0.6377], ["Si", 0.7724, 0.891, 0.5213], ["O", 0.4273, 0.9906, 0.634], ["O", 0.4361, 0.8212, 0.963], ["O", 0.5172, 0.6008, 0.4551], ["O", 0.7605, 0.0995, 0.8357], ["O", 0.2013, 0.9329, 0.8426], ["O", 0.6681, 0.6721, 0.591], ["O", 0.8308, 0.6891, 0.7896], ["O", 0.1973, 0.0504, 0.7567], ["O", 0.8641, 0.0372, 0.7645], ["O", 0.7683, 0.7967, 0.4812], ["O", 0.88, 0.2687, 0.7941], ["O", 0.5756, 0.3424, 0.7057], ["Si", 0.7883, 0.3819, 0.8064], ["O", 0.984, 0.3019, 0.9605], ["O", 0.2902, 0.2102, 0.8344], ["Si", 0.9329, 0.333, 0.4785], ["O", 0.3928, 0.8951, 0.8877], ["O", 0.7463, 0.4651, 0.9636], ["Si", 0.2874, 0.8252, 0.8627], ["O", 0.313, 0.7434, 0.4587], ["O", 0.6065, 0.6529, 0.9684], ["O", 0.051, 0.5063, 0.6621], ["O", 0.6199, 0.1604, 0.9832], ["O", 0.4478, 0.2298, 0.7687], ["O", 0.8248, 0.8252, 0.5628], ["Si", 0.413, 0.6658, 0.4853], ["Si", 0.8905, 0.1323, 0.5381], ["O", 0.3955, 0.0083, 0.7955], ["O", 0.3506, 0.3907, 0.8839], ["O", 0.2833, 0.1587, 0.5989], ["O", 0.0018, 0.0802, 0.8302], ["Si", 0.4347, 0.9396, 0.9325], ["O", 0.4722, 0.3354, 0.5069], ["O", 0.4184, 0.6702, 0.6054], ["Si", 0.336, 0.7034, 0.7825], ["Si", 0.0983, 0.8807, 0.6471], ["Si", 0.4429, 0.6832, 0.7021], ["O", 0.8682, 0.2683, 0.518], ["O", 0.4947, 0.1938, 0.5903], ["O", 0.9212, 0.5797, 0.7241]]}, "structure_after_r2scan_melt": {"lattice_angstrom": [[10.88, 0.0, 0.0], [0.0, 10.88, 0.0], [0.0, 0.0, 32.32]], "sites_fractional": [["Si", 0.009, 0.9888, 0.411], ["Si", 0.1528, 0.2195, 0.4429], ["Si", 0.0161, 0.5354, 0.4311], ["Si", 0.2391, 0.7208, 0.4179], ["Si", 0.4828, 0.0479, 0.4175], ["Si", 0.7686, 0.2529, 0.4046], ["Si", 0.5267, 0.5042, 0.4187], ["Si", 0.786, 0.801, 0.4262], ["Si", 0.1154, 0.3693, 0.3879], ["Si", 0.3528, 0.1351, 0.3704], ["Si", 0.1356, 0.8598, 0.3744], ["Si", 0.3815, 0.6137, 0.3781], ["Si", 0.6231, 0.372, 0.3732], ["Si", 0.8834, 0.111, 0.3713], ["Si", 0.6218, 0.8909, 0.3852], ["Si", 0.8679, 0.6316, 0.3856], ["Si", 0.0034, 0.2596, 0.3372], ["Si", 0.2459, 0.9932, 0.3336], ["Si", 0.9942, 0.7439, 0.3372], ["Si", 0.2447, 0.4927, 0.34], ["Si", 0.4954, 0.2445, 0.3331], ["Si", 0.7416, 0.9933, 0.3358], ["Si", 0.5037, 0.753, 0.3391], ["Si", 0.7559, 0.5037, 0.3379], ["Si", 0.125, 0.125, 0.2945], ["Si", 0.375, 0.375, 0.2945], ["Si", 0.125, 0.625, 0.2945], ["Si", 0.375, 0.875, 0.2945], ["Si", 0.625, 0.125, 0.2945], ["Si", 0.875, 0.375, 0.2945], ["Si", 0.625, 0.625, 0.2945], ["Si", 0.875, 0.875, 0.2945], ["Si", 0.0, 0.0, 0.2525], ["Si", 0.25, 0.25, 0.2525], ["Si", 0.0, 0.5, 0.2525], ["Si", 0.25, 0.75, 0.2525], ["Si", 0.5, 0.0, 0.2525], ["Si", 0.75, 0.25, 0.2525], ["Si", 0.5, 0.5, 0.2525], ["Si", 0.75, 0.75, 0.2525], ["Si", 0.125, 0.375, 0.2104], ["Si", 0.375, 0.125, 0.2104], ["Si", 0.125, 0.875, 0.2104], ["Si", 0.375, 0.625, 0.2104], ["Si", 0.625, 0.375, 0.2104], ["Si", 0.875, 0.125, 0.2104], ["Si", 0.625, 0.875, 0.2104], ["Si", 0.875, 0.625, 0.2104], ["Si", 0.0, 0.25, 0.1683], ["Si", 0.25, 0.0, 0.1683], ["Si", 0.0, 0.75, 0.1683], ["Si", 0.25, 0.5, 0.1683], ["Si", 0.5, 0.25, 0.1683], ["Si", 0.75, 0.0, 0.1683], ["Si", 0.5, 0.75, 0.1683], ["Si", 0.75, 0.5, 0.1683], ["Si", 0.125, 0.125, 0.1262], ["Si", 0.375, 0.375, 0.1262], ["Si", 0.125, 0.625, 0.1262], ["Si", 0.375, 0.875, 0.1262], ["Si", 0.625, 0.125, 0.1262], ["Si", 0.875, 0.375, 0.1262], ["Si", 0.625, 0.625, 0.1262], ["Si", 0.875, 0.875, 0.1262], ["Si", 1.0, 0.9934, 0.0839], ["Si", 0.2521, 0.2531, 0.0865], ["Si", 0.996, 0.4997, 0.0824], ["Si", 0.2466, 0.7541, 0.0831], ["Si", 0.5053, 0.0014, 0.0866], ["Si", 0.7483, 0.2506, 0.084], ["Si", 0.4979, 0.4991, 0.0849], ["Si", 0.7507, 0.7473, 0.0847], ["Si", 0.1252, 0.3748, 0.0447], ["Si", 0.3828, 0.1324, 0.0471], ["Si", 0.1035, 0.8514, 0.0367], ["Si", 0.3851, 0.641, 0.0453], ["Si", 0.6098, 0.3674, 0.0424], ["Si", 0.8736, 0.1222, 0.0446], ["Si", 0.6275, 0.8755, 0.0452], ["Si", 0.8608, 0.6162, 0.0378], ["Si", 0.0283, 0.221, 0.0083], ["Si", 0.2039, 0.9901, 0.9938], ["Si", 0.9496, 0.7639, 0.994], ["Si", 0.2568, 0.5802, 0.9919], ["Si", 0.4875, 0.2482, 0.9983], ["Si", 0.7633, 0.9857, 0.0052], ["Si", 0.523, 0.7364, 0.0026], ["Si", 0.7084, 0.5125, 0.9987], ["O", 0.6295, 0.2324, 0.9188], ["O", 0.1869, 0.3027, 0.6168], ["O", 0.6841, 0.5997, 0.7507], ["O", 0.5155, 0.6192, 0.5974], ["O", 0.4255, 0.3028, 0.5991], ["O", 0.8983, 0.9073, 0.5403], ["Si", 0.0952, 0.9527, 0.7122], ["Si", 0.2766, 0.953, 0.7904], ["Si", 0.7647, 0.0707, 0.7978], ["O", 0.3492, 0.5597, 0.9516], ["O", 0.2516, 0.7098, 0.6611], ["O", 0.091, 0.416, 0.5496], ["O", 0.1099, 0.8314, 0.5589], ["Si", 0.6565, 0.0959, 0.7125], ["O", 0.7687, 0.3834, 0.8786], ["O", 0.193, 0.4521, 0.0063], ["O", 0.8265, 0.3038, 0.4472], ["Si", 0.4126, 0.4403, 0.9306], ["O", 0.922, 0.316, 0.815], ["Si", 0.9421, 0.1198, 0.5984], ["O", 0.4551, 0.6758, 0.733], ["O", 0.2989, 0.6029, 0.7835], ["Si", 0.8276, 0.796, 0.8204], ["O", 0.6789, 0.9601, 0.52], ["O", 0.9594, 0.7319, 0.9439], ["Si", 0.7784, 0.3303, 0.832], ["O", 0.6216, 0.8267, 0.6188], ["O", 0.9615, 0.5835, 0.7267], ["Si", 0.3849, 0.8622, 0.4842], ["O", 0.5216, 0.6296, 0.8091], ["O", 0.9925, 0.9848, 0.61], ["O", 0.3349, 0.4155, 0.8901], ["O", 0.4341, 0.863, 0.6725], ["O", 0.8626, 0.8855, 0.9887], ["O", 0.1408, 0.7744, 0.8967], ["O", 0.0355, 0.0958, 0.8365], ["Si", 0.5795, 0.8423, 0.6664], ["O", 0.9616, 0.3337, 0.7047], ["Si", 0.3943, 0.3181, 0.5491], ["O", 0.9821, 0.9509, 0.904], ["O", 0.9871, 0.5128, 0.4809], ["O", 0.7841, 0.1597, 0.6991], ["Si", 0.9964, 0.1923, 0.7999], ["O", 0.8749, 0.3466, 0.5238], ["Si", 0.9871, 0.4773, 0.6905], ["O", 0.9065, 0.564, 0.5593], ["Si", 0.4372, 0.2684, 0.4646], ["O", 0.6336, 0.9685, 0.6875], ["O", 0.3706, 0.8366, 0.8894], ["O", 0.9191, 0.1909, 0.899], ["Si", 0.4559, 0.3213, 0.7152], ["O", 0.3177, 0.9035, 0.5264], ["O", 0.4055, 0.9786, 0.454], ["O", 0.4541, 0.4092, 0.4508], ["O", 0.9016, 0.9009, 0.4326], ["O", 0.0779, 0.6097, 0.6107], ["Si", 0.2962, 0.8519, 0.6552], ["O", 0.2017, 0.9421, 0.6764], ["O", 0.8119, 0.1069, 0.5733], ["Si", 0.5815, 0.1234, 0.9493], ["Si", 0.1385, 0.2887, 0.5686], ["O", 0.6991, 0.4391, 0.8092], ["Si", 0.1934, 0.6441, 0.8158], ["O", 0.1304, 0.1499, 0.9102], ["O", 0.0487, 0.264, 0.4772], ["O", 0.2929, 0.2273, 0.4599], ["Si", 0.0175, 0.0817, 0.8855], ["O", 0.1289, 0.1179, 0.9929], ["O", 0.4041, 0.332, 0.9657], ["Si", 0.911, 0.608, 0.6086], ["Si", 0.2558, 0.8282, 0.5638], ["O", 0.9166, 0.7634, 0.6074], ["Si", 0.925, 0.1945, 0.689], ["Si", 0.2105, 0.4026, 0.863], ["Si", 0.9973, 0.8035, 0.9012], ["O", 0.9257, 0.7685, 0.8584], ["O", 0.0887, 0.7, 0.7854], ["O", 0.5293, 0.4557, 0.7109], ["Si", 0.2665, 0.231, 0.7861], ["O", 0.755, 0.6128, 0.6154], ["O", 0.015, 0.0785, 0.7039], ["Si", 0.9646, 0.4672, 0.5282], ["O", 0.5483, 0.2041, 0.7095], ["Si", 0.6764, 0.3759, 0.9173], ["Si", 0.036, 0.2665, 0.9196], ["Si", 0.3192, 0.351, 0.6307], ["Si", 0.1809, 0.5914, 0.6438], ["O", 0.4867, 0.0254, 0.9265], ["Si", 0.6488, 0.6943, 0.596], ["O", 0.13, 0.631, 0.4323], ["O", 0.736, 0.6815, 0.8288], ["O", 0.3804, 0.8412, 0.7862], ["O", 0.7761, 0.9389, 0.8228], ["O", 0.5359, 0.1738, 0.4416], ["Si", 0.9896, 0.7174, 0.7487], ["O", 0.6171, 0.7019, 0.6823], ["O", 0.6995, 0.0419, 0.9638], ["O", 0.1197, 0.2226, 0.7727], ["O", 0.5525, 0.4589, 0.9141], ["O", 0.0269, 0.8201, 0.7141], ["O", 0.1095, 0.075, 0.4368], ["O", 0.5158, 0.8021, 0.493], ["O", 0.1358, 0.4984, 0.6799], ["O", 0.9304, 0.2046, 0.6386], ["Si", 0.6548, 0.8143, 0.5093], ["O", 0.3029, 0.8878, 0.6067], ["O", 0.4602, 0.8116, 0.9643], ["O", 0.6288, 0.5991, 0.4314], ["O", 0.8948, 0.107, 0.7761], ["O", 0.1561, 0.5222, 0.8401], ["O", 0.3045, 0.6858, 0.5631], ["O", 0.8764, 0.7788, 0.7736], ["O", 0.1714, 0.9555, 0.7552], ["O", 0.6653, 0.055, 0.7606], ["O", 0.7507, 0.7736, 0.4741], ["O", 0.7237, 0.1902, 0.8263], ["O", 0.3589, 0.3203, 0.6768], ["Si", 0.6632, 0.583, 0.8005], ["O", 0.0024, 0.3023, 0.9661], ["O", 0.2483, 0.2976, 0.8308], ["Si", 0.9031, 0.251, 0.4871], ["O", 0.3207, 0.014, 0.0235], ["O", 0.7484, 0.4326, 0.9572], ["Si", 0.2468, 0.803, 0.8632], ["O", 0.2941, 0.7673, 0.4614], ["O", 0.611, 0.624, 0.9852], ["O", 0.3072, 0.5096, 0.6207], ["O", 0.2623, 0.9512, 0.9499], ["O", 0.3641, 0.3034, 0.7557], ["O", 0.6749, 0.7266, 0.548], ["Si", 0.3889, 0.5771, 0.5787], ["Si", 0.8097, 0.0218, 0.5317], ["O", 0.3267, 0.093, 0.7902], ["O", 0.0945, 0.3763, 0.8937], ["O", 0.2616, 0.2549, 0.5428], ["O", 0.2171, 0.9259, 0.8366], ["Si", 0.3964, 0.907, 0.9329], ["O", 0.4799, 0.2605, 0.5137], ["O", 0.3934, 0.4681, 0.5447], ["Si", 0.4163, 0.6932, 0.7799], ["Si", 0.9801, 0.8654, 0.5797], ["Si", 0.5729, 0.6022, 0.7171], ["O", 0.8558, 0.1127, 0.4953], ["O", 0.0413, 0.1807, 0.5669], ["O", 0.9152, 0.5096, 0.6491]]}, "structure_after_r2scan": {"lattice_angstrom": [[10.88, 0.0, 0.0], [0.0, 10.88, 0.0], [0.0, 0.0, 32.32]], "sites_fractional": [["Si", 0.0104, 0.986, 0.411], ["Si", 0.1587, 0.2157, 0.4418], ["Si", 0.0185, 0.5309, 0.4304], ["Si", 0.2399, 0.7201, 0.4176], ["Si", 0.4859, 0.0447, 0.418], ["Si", 0.7639, 0.2533, 0.4058], ["Si", 0.5287, 0.5052, 0.4193], ["Si", 0.789, 0.7992, 0.4258], ["Si", 0.1186, 0.3665, 0.3878], ["Si", 0.3567, 0.1352, 0.3713], ["Si", 0.1361, 0.86, 0.374], ["Si", 0.3836, 0.6133, 0.3791], ["Si", 0.6247, 0.3747, 0.3725], ["Si", 0.8818, 0.1124, 0.3722], ["Si", 0.6249, 0.8915, 0.3854], ["Si", 0.8707, 0.6321, 0.3858], ["Si", 0.0028, 0.2569, 0.3372], ["Si", 0.2477, 0.9961, 0.3337], ["Si", 0.9957, 0.7423, 0.3368], ["Si", 0.2477, 0.492, 0.3396], ["Si", 0.4975, 0.2472, 0.3338], ["Si", 0.743, 0.9952, 0.3352], ["Si", 0.5023, 0.7545, 0.3399], ["Si", 0.7573, 0.5067, 0.3373], ["Si", 0.125, 0.125, 0.2945], ["Si", 0.375, 0.375, 0.2945], ["Si", 0.125, 0.625, 0.2945], ["Si", 0.375, 0.875, 0.2945], ["Si", 0.625, 0.125, 0.2945], ["Si", 0.875, 0.375, 0.2945], ["Si", 0.625, 0.625, 0.2945], ["Si", 0.875, 0.875, 0.2945], ["Si", 0.0, 0.0, 0.2525], ["Si", 0.25, 0.25, 0.2525], ["Si", 0.0, 0.5, 0.2525], ["Si", 0.25, 0.75, 0.2525], ["Si", 0.5, 0.0, 0.2525], ["Si", 0.75, 0.25, 0.2525], ["Si", 0.5, 0.5, 0.2525], ["Si", 0.75, 0.75, 0.2525], ["Si", 0.125, 0.375, 0.2104], ["Si", 0.375, 0.125, 0.2104], ["Si", 0.125, 0.875, 0.2104], ["Si", 0.375, 0.625, 0.2104], ["Si", 0.625, 0.375, 0.2104], ["Si", 0.875, 0.125, 0.2104], ["Si", 0.625, 0.875, 0.2104], ["Si", 0.875, 0.625, 0.2104], ["Si", 0.0, 0.25, 0.1683], ["Si", 0.25, 0.0, 0.1683], ["Si", 0.0, 0.75, 0.1683], ["Si", 0.25, 0.5, 0.1683], ["Si", 0.5, 0.25, 0.1683], ["Si", 0.75, 0.0, 0.1683], ["Si", 0.5, 0.75, 0.1683], ["Si", 0.75, 0.5, 0.1683], ["Si", 0.125, 0.125, 0.1262], ["Si", 0.375, 0.375, 0.1262], ["Si", 0.125, 0.625, 0.1262], ["Si", 0.375, 0.875, 0.1262], ["Si", 0.625, 0.125, 0.1262], ["Si", 0.875, 0.375, 0.1262], ["Si", 0.625, 0.625, 0.1262], ["Si", 0.875, 0.875, 0.1262], ["Si", 0.0002, 0.9954, 0.083], ["Si", 0.2525, 0.2503, 0.0858], ["Si", 0.9984, 0.5017, 0.0823], ["Si", 0.2439, 0.7563, 0.0838], ["Si", 0.5058, 0.9997, 0.0868], ["Si", 0.7474, 0.2529, 0.0837], ["Si", 0.497, 0.4999, 0.0848], ["Si", 0.7545, 0.7442, 0.084], ["Si", 0.1282, 0.3725, 0.0442], ["Si", 0.3874, 0.1307, 0.0468], ["Si", 0.1059, 0.8548, 0.0369], ["Si", 0.3841, 0.6432, 0.0463], ["Si", 0.6143, 0.3724, 0.0418], ["Si", 0.8732, 0.1261, 0.0432], ["Si", 0.629, 0.875, 0.0455], ["Si", 0.8668, 0.6147, 0.0366], ["Si", 0.0309, 0.221, 0.0071], ["Si", 0.209, 0.9884, 0.994], ["Si", 0.9532, 0.7651, 0.9937], ["Si", 0.2575, 0.5771, 0.9924], ["Si", 0.4908, 0.2482, 0.9989], ["Si", 0.7638, 0.9843, 0.0048], ["Si", 0.5266, 0.7385, 0.0026], ["Si", 0.7111, 0.5129, 0.999], ["O", 0.6348, 0.2295, 0.9198], ["O", 0.1904, 0.3085, 0.6163], ["O", 0.6834, 0.598, 0.7509], ["O", 0.5228, 0.6128, 0.5985], ["O", 0.4319, 0.304, 0.5986], ["O", 0.9056, 0.9052, 0.5395], ["Si", 0.0984, 0.9524, 0.7134], ["Si", 0.2754, 0.9553, 0.7914], ["Si", 0.7653, 0.0722, 0.7974], ["O", 0.356, 0.5587, 0.9543], ["O", 0.251, 0.7107, 0.659], ["O", 0.097, 0.4156, 0.5468], ["O", 0.1165, 0.8235, 0.5595], ["Si", 0.6587, 0.0966, 0.7127], ["O", 0.7705, 0.3799, 0.8793], ["O", 0.2006, 0.4436, 0.0057], ["O", 0.8249, 0.3017, 0.4479], ["Si", 0.4124, 0.439, 0.931], ["O", 0.9248, 0.3172, 0.8159], ["Si", 0.9472, 0.1175, 0.5985], ["O", 0.4568, 0.6755, 0.7316], ["O", 0.3058, 0.6026, 0.7842], ["Si", 0.8322, 0.7996, 0.8216], ["O", 0.6806, 0.9594, 0.5201], ["O", 0.9672, 0.7332, 0.9438], ["Si", 0.781, 0.3325, 0.8319], ["O", 0.6246, 0.8265, 0.6182], ["O", 0.9653, 0.5814, 0.7281], ["Si", 0.3881, 0.8633, 0.4842], ["O", 0.5234, 0.6382, 0.8085], ["O", 0.002, 0.9831, 0.6091], ["O", 0.3261, 0.4215, 0.8915], ["O", 0.4368, 0.8607, 0.672], ["O", 0.8611, 0.8825, 0.9889], ["O", 0.1453, 0.7695, 0.8958], ["O", 0.0422, 0.0988, 0.8361], ["Si", 0.5833, 0.8418, 0.6661], ["O", 0.9671, 0.3325, 0.7048], ["Si", 0.3991, 0.3196, 0.5492], ["O", 0.9912, 0.9526, 0.9052], ["O", 0.9823, 0.5132, 0.4794], ["O", 0.7867, 0.1622, 0.6998], ["Si", 0.0, 0.1939, 0.7997], ["O", 0.8797, 0.3427, 0.5238], ["Si", 0.9929, 0.4779, 0.6916], ["O", 0.9117, 0.5587, 0.5596], ["Si", 0.4429, 0.2669, 0.4652], ["O", 0.6389, 0.9693, 0.6862], ["O", 0.3773, 0.8314, 0.889], ["O", 0.9222, 0.1881, 0.8985], ["Si", 0.4592, 0.322, 0.7147], ["O", 0.3251, 0.9041, 0.5273], ["O", 0.4105, 0.9816, 0.4558], ["O", 0.4568, 0.407, 0.4503], ["O", 0.9066, 0.8971, 0.4327], ["O", 0.0829, 0.6016, 0.6097], ["Si", 0.2986, 0.8521, 0.6551], ["O", 0.2086, 0.9432, 0.6799], ["O", 0.8165, 0.1006, 0.5744], ["Si", 0.5825, 0.1208, 0.9496], ["Si", 0.1437, 0.2909, 0.5679], ["O", 0.7021, 0.4431, 0.8092], ["Si", 0.1988, 0.6441, 0.8154], ["O", 0.1352, 0.1521, 0.9101], ["O", 0.0525, 0.2566, 0.4757], ["O", 0.2978, 0.2272, 0.4608], ["Si", 0.0239, 0.0821, 0.8851], ["O", 0.129, 0.1146, 0.9925], ["O", 0.4082, 0.3281, 0.9647], ["Si", 0.9148, 0.6064, 0.6087], ["Si", 0.262, 0.8291, 0.5645], ["O", 0.924, 0.7599, 0.6076], ["Si", 0.9294, 0.1922, 0.6889], ["Si", 0.2082, 0.4033, 0.8627], ["Si", 0.0032, 0.8047, 0.9013], ["O", 0.9273, 0.7746, 0.8595], ["O", 0.0943, 0.6988, 0.7851], ["O", 0.5321, 0.4553, 0.7098], ["Si", 0.2707, 0.2332, 0.7858], ["O", 0.7577, 0.61, 0.6131], ["O", 0.0181, 0.0763, 0.7034], ["Si", 0.9674, 0.4647, 0.5273], ["O", 0.551, 0.2035, 0.7099], ["Si", 0.6766, 0.3731, 0.9177], ["Si", 0.0373, 0.2665, 0.9187], ["Si", 0.3259, 0.3505, 0.6303], ["Si", 0.1842, 0.5872, 0.6437], ["O", 0.4838, 0.0286, 0.9268], ["Si", 0.6518, 0.6936, 0.5954], ["O", 0.1316, 0.6278, 0.4327], ["O", 0.739, 0.6851, 0.8278], ["O", 0.3769, 0.8432, 0.7835], ["O", 0.7796, 0.9423, 0.8232], ["O", 0.5392, 0.173, 0.4413], ["Si", 0.9923, 0.7158, 0.749], ["O", 0.6241, 0.7032, 0.6828], ["O", 0.6992, 0.038, 0.9632], ["O", 0.1232, 0.2256, 0.7726], ["O", 0.5511, 0.4543, 0.9132], ["O", 0.0268, 0.8196, 0.7141], ["O", 0.1138, 0.0719, 0.4353], ["O", 0.5172, 0.7976, 0.4928], ["O", 0.1418, 0.4985, 0.6814], ["O", 0.9355, 0.2001, 0.639], ["Si", 0.6568, 0.8136, 0.5085], ["O", 0.3, 0.8943, 0.6073], ["O", 0.4684, 0.8105, 0.9632], ["O", 0.6291, 0.5968, 0.4347], ["O", 0.8965, 0.1115, 0.7761], ["O", 0.156, 0.5227, 0.8392], ["O", 0.3131, 0.6883, 0.5646], ["O", 0.8815, 0.7799, 0.7748], ["O", 0.1641, 0.9578, 0.7584], ["O", 0.667, 0.0524, 0.7607], ["O", 0.754, 0.775, 0.4737], ["O", 0.7238, 0.1936, 0.8246], ["O", 0.3621, 0.3195, 0.6762], ["Si", 0.6634, 0.5866, 0.8005], ["O", 0.0022, 0.3016, 0.9652], ["O", 0.2582, 0.3026, 0.8299], ["Si", 0.9067, 0.2479, 0.4868], ["O", 0.3333, 0.0149, 0.0197], ["O", 0.7474, 0.433, 0.9574], ["Si", 0.2526, 0.8, 0.8627], ["O", 0.2952, 0.7727, 0.4608], ["O", 0.6186, 0.6279, 0.9862], ["O", 0.3141, 0.5089, 0.6219], ["O", 0.2629, 0.9422, 0.9496], ["O", 0.367, 0.3054, 0.7548], ["O", 0.6748, 0.7263, 0.5476], ["Si", 0.3936, 0.5757, 0.5798], ["Si", 0.8121, 0.0189, 0.532], ["O", 0.3287, 0.0951, 0.7907], ["O", 0.09, 0.3782, 0.8922], ["O", 0.2674, 0.2535, 0.5435], ["O", 0.2217, 0.9263, 0.8372], ["Si", 0.3993, 0.9051, 0.9323], ["O", 0.4844, 0.2621, 0.5139], ["O", 0.3933, 0.4695, 0.5452], ["Si", 0.4177, 0.697, 0.7786], ["Si", 0.9863, 0.8624, 0.5795], ["Si", 0.5766, 0.6012, 0.7162], ["O", 0.8591, 0.1097, 0.495], ["O", 0.0433, 0.1836, 0.567], ["O", 0.9168, 0.5133, 0.6509]]}, "definitions": "The barrier for holes is the channel's valence edge less the insulator's, and that for electrons is the insulator's conduction edge less the channel's. By our own rule, the glass's valence edge passes over one filled level for every 20 anions, which in oxides usually puts it 0.2 to 0.7 eV under the highest, and with nitrogen can put it further. Its conduction edge passes over up to as many empty levels that are spread over fewer than ten atoms.", "run_times": ["r²SCAN and HSE06 on the channel's crystal in our DFT code (8 atoms): 26 s on 16 vCPUs (Intel Xeon).", "melt, quench and vibrations of the glass with PET-MAD, 6 runs (117 atoms): 2,438 to 2,602 s each on 4 vCPUs (AMD EPYC).", "r²SCAN relaxation of the glass in our DFT code, 6 runs (117 atoms): 114 to 294 s each on 16 vCPUs (AMD EPYC, Intel Xeon).", "levels of the glass in our DFT code, once with HSE06 and twice with dielectric-dependent PBE0, 6 runs (117 atoms): 205 to 374 s each on 16 vCPUs (AMD EPYC, Intel Xeon).", "melt and quench of the insulator on the channel with PET-MAD, 4 runs (233 atoms): 824 to 1,273 s each on 16 vCPUs (AMD EPYC, Intel Xeon).", "r²SCAN dynamics of the stack in our DFT code, 156 runs (233 atoms): 328 to 2,318 s each on 16 vCPUs (AMD EPYC, Intel Xeon).", "r²SCAN relaxation of the stack in our DFT code, 8 runs (233 atoms): 82 to 123 s each on 16 vCPUs (AMD EPYC, Intel Xeon)."]}